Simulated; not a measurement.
{"material": "ZrO2 with La on 3.12% of the cation sites, Al on 3.12% of the cation sites and compensating vacancies on 1.56% of the O sites, stress-free", "wanted": "its permittivity, stiffness and piezoelectric constants", "series": ["Fluorite oxides with 1 La on cation sites, 1 Al on cation sites and 1 anion vacancy, in a cell of 32 formula units, stress-free: the host changes", "ZrO2 with 1 La on cation sites, 1 X on cation sites and 1 anion vacancy, in a cell of 32 formula units, stress-free: the element X changes", "ZrO2 with n La on cation sites, n Al on cation sites and n anion vacancies, in a cell of 32 formula units, stress-free: the number n changes"], "method": "Plane-wave PAW DFT in our DFT code, at 0 K, in a neutral periodic cell of 32 formula units, Zr30LaAlO63, with a smooth cutoff centred at 570 eV (510 in HSE06). Structures were searched with the learned potential PET-MAD, and relaxed on the forces of r²SCAN+rVV10. The cations are in one fixed quasi-random arrangement. Vacancies and guest anions are on the lowest sites that a search of each stress-free phase found. The search for the tetragonal phase leans against forms in which Hf and Zr lose their eighth bond, so such a form can lie lower. The cell's edges are relaxed and its angles held, but for the monoclinic one. Values in r²SCAN, PBEsol, LDA and HSE06 are each relaxed again in that functional, on its own lattice. Gaps are between the last filled and the first empty level on four k-points that include Γ, after a search for lower electronic states. Optical permittivities and Born charges are by perturbation theory, on k-points that our DFT code refines. The ions' harmonic response, the stiffness and the Berry phases are by finite differences on the k-point (¼, ¼, ¼), and in HSE06 on those four points.", "definitions": "Permittivities are relative and at fixed strain, stiffnesses are at fixed field, and piezoelectric constants are the proper ones. All are those of one domain, with no part from moving walls, hopping defects or a change of phase. Axes 1, 2 and 3 are x, y and z, which lie along or near each cell's a, b and c. In the polar phase a is the long axis, and c points along the polarisation as counted from the fluorite structure. The tetragonal phase has a cell like the fluorite's, and its fourfold axis is that of its largest shift, which is usually a. d33f is along c, with the plane across it clamped. A mean is a third of the trace. The effective polar frequency is that at which one vibration with all the Born charges' strength would give the ions' part of the permittivity. The shifts are means along axis 3, for a field or a strain along it, and linearity is tested only there. Coordinations are Hoppe's effective ones.", "known_errors": ["Mean errors of r²SCAN+rVV10 against measurements at room temperature, with marks that were set beforehand: monoclinic and polar fluorites' static permittivity, 17% on 4 values (mark 25%); bulk yttria-stabilised zirconia's static permittivity, 21% on 4 values (mark 20%) and 44% on 1 change with doping, which misses; doped tetragonal and cubic films' static permittivity, 41% on 6 values (mark 25%), which misses; yttria-stabilised zirconia's optical permittivity, 9% on 1 value (mark 10%).", "For HfO2 and its alloys alone, the sizes were off by these amounts: static permittivity −31 to +145% (8 values).", "For ZrO2 and its alloys alone, the sizes were off by these amounts: static permittivity −11 to +27% (6 values); optical permittivity +9% (1 value).", "Laboratories differ by up to about half on these permittivities. Stiffnesses, piezoelectric constants, strained films and uncompensated vacancies weren't checked against measurements.", "Against denser k-meshes, in one or two doped cells, the semilocal permittivities, stiffnesses and e33 moved by 0.2% at most, and the shears' e by under 2%, but the one k-point splits tetragonal HfO2's two equal principal values by up to 6%.", "In 16 polar cells VASP, along our DFT code's patterns of shifts, differed on average by 2.9% in the ions' part of ε33, 3.7% in e33 and 0.6% in C33.", "In 3 doped hafnias, the standard deviation between two or three quasi-random arrangements was 0 to 2% in the monoclinic phase's mean static permittivity, 1 to 5% in the polar one's, 18 to 39% in the tetragonal one's and 7 to 43% in e33.", "In 5 doped zirconias, the standard deviation between two or three quasi-random arrangements was 0 to 1% in the monoclinic phase's mean static permittivity, 1 to 10% in the polar one's, 2 to 7% in the tetragonal one's and 3 to 32% in e33."], "doubts": ["Some of these results are doubtful; see the notes after them."], "phases": {"polar orthorhombic (Pca2₁)": {"mean_static_permittivity": {"r²SCAN+rVV10": 25.2, "r²SCAN": 26.1, "PBEsol": 26.5, "LDA": 24.8, "HSE06": 25.2}, "static_permittivity_11_22_33": {"r²SCAN+rVV10": [22.2, 25.7, 27.8], "r²SCAN": [22.9, 26.8, 28.6], "PBEsol": [23.4, 27.7, 28.4], "LDA": [21.9, 25.8, 26.7], "HSE06": [22.1, 25.8, 27.6]}, "mean_optical_permittivity": {"r²SCAN+rVV10": 5.01, "r²SCAN": 4.98, "PBEsol": 5.46, "LDA": 5.45, "HSE06": 4.63}, "e33_C_per_m2": {"r²SCAN+rVV10": -1.81, "r²SCAN": -1.53, "PBEsol": -1.67, "LDA": -2.03, "HSE06": -1.43}, "e31_C_per_m2": {"r²SCAN+rVV10": -1.45, "r²SCAN": -1.68, "PBEsol": -1.37, "LDA": -1.11, "HSE06": -1.79}, "e32_C_per_m2": {"r²SCAN+rVV10": -2.02, "r²SCAN": -1.98, "PBEsol": -1.89, "LDA": -1.88, "HSE06": -1.9}, "e15_C_per_m2": {"r²SCAN+rVV10": -0.2, "r²SCAN": -0.25, "PBEsol": -0.2, "LDA": -0.14, "HSE06": -0.29}, "e24_C_per_m2": {"r²SCAN+rVV10": 0.59, "r²SCAN": 0.6, "PBEsol": 0.63, "LDA": 0.61, "HSE06": 0.53}, "d33_pm_per_V": {"r²SCAN+rVV10": -3.6, "r²SCAN": -2.4, "PBEsol": -3.3, "LDA": -4.9, "HSE06": -1.9}, "d31_pm_per_V": {"r²SCAN+rVV10": -1.5, "r²SCAN": -2.8, "PBEsol": -1.5, "LDA": 0.0, "HSE06": -3.5}, "d32_pm_per_V": {"r²SCAN+rVV10": -4.3, "r²SCAN": -4.0, "PBEsol": -4.1, "LDA": -4.0, "HSE06": -3.5}, "d15_pm_per_V": {"r²SCAN+rVV10": -2.4, "r²SCAN": -3.2, "PBEsol": -2.5, "LDA": -1.7, "HSE06": -3.7}, "d24_pm_per_V": {"r²SCAN+rVV10": 7.0, "r²SCAN": 7.3, "PBEsol": 8.0, "LDA": 7.3, "HSE06": 6.2}, "d33f_pm_per_V": {"r²SCAN+rVV10": -5.46, "r²SCAN": -4.49, "PBEsol": -5.14, "LDA": -6.26, "HSE06": -3.98}, "C11_C22_C33_GPa": {"r²SCAN+rVV10": [351, 338, 331], "r²SCAN": [336, 341, 341], "PBEsol": [338, 330, 325], "LDA": [362, 341, 326], "HSE06": [335, 358, 359]}, "C23_C13_C12_GPa": {"r²SCAN+rVV10": [106, 99, 132], "r²SCAN": [109, 96, 125], "PBEsol": [106, 100, 130], "LDA": [107, 108, 144], "HSE06": [115, 95, 124]}, "C44_C55_C66_GPa": {"r²SCAN+rVV10": [84, 84, 114], "r²SCAN": [83, 79, 109], "PBEsol": [79, 78, 108], "LDA": [83, 85, 117], "HSE06": [86, 77, 109]}, "Hill_bulk_and_shear_moduli_GPa": {"r²SCAN+rVV10": [188, 101], "r²SCAN": [186, 99], "PBEsol": [185, 95], "LDA": [193, 100], "HSE06": [191, 101]}, "gap_eV": {"r²SCAN+rVV10": 3.9, "r²SCAN": 3.91, "PBEsol": 3.43, "LDA": 3.43, "HSE06": 5.01}, "lattice_constants_A": {"r²SCAN+rVV10": [5.27, 5.047, 5.1], "r²SCAN": [5.284, 5.061, 5.117], "PBEsol": [5.256, 5.04, 5.089], "LDA": [5.212, 5.004, 5.046], "HSE06": [5.267, 5.05, 5.104]}, "what_explains_them_in_r²SCAN+rVV10": {"volume_per_cation_site_A3": 33.91, "density_g_per_cm3": 5.984, "by_element": {"La": {"coordination": 6.3, "bond_A": 2.414, "bader_charge_e": 2.12, "mean_born_charge_e": 4.26, "shift_against_O_pm_per_MV_per_cm": 1.01, "shift_against_O_pm_per_percent_of_strain": -1.97}, "Zr": {"coordination": 6.7, "bond_A": 2.143, "bader_charge_e": 2.68, "mean_born_charge_e": 5.34, "shift_against_O_pm_per_MV_per_cm": 0.96, "shift_against_O_pm_per_percent_of_strain": -1.22}, "Al": {"coordination": 4.7, "bond_A": 1.902, "bader_charge_e": 2.58, "mean_born_charge_e": 3.38, "shift_against_O_pm_per_MV_per_cm": 0.39, "shift_against_O_pm_per_percent_of_strain": -1.92}, "O": {"coordination": 3.3, "bond_A": 2.135, "bader_charge_e": -1.35, "mean_born_charge_e": -2.67}}, "largest_shear_stress_that_the_held_shape_leaves_GPa": 0.8, "anions'_mean_polar_shift_A": 0.281, "vacancies'_and_guest_anions'_sites": [{"what": "anion vacancy", "bonded_sites": ["La", "Zr", "Zr"], "nearest_dopant_A": 2.0}], "effective_polar_frequency_per_cm": 301, "ions'_part_of_the_permittivity_33": {"linear": 22.9, "between fields of ±1 MV/cm": 22.9}, "with_the_ions_clamped": {"e33_C_per_m2": 0.56, "C33_GPa": 404}, "ions'_part_of_e33_C_per_m2": {"linear": -2.37, "between strains of ±0.5%": -2.37}}}, "tetragonal (P4₂/nmc)": {"mean_static_permittivity": {"r²SCAN+rVV10": 43.5, "r²SCAN": 43.5, "PBEsol": 46.8, "LDA": 34.7, "HSE06": 38.6}, "static_permittivity's_principal_values": {"r²SCAN+rVV10": [21.3, 48.7, 60.5], "r²SCAN": [20.3, 47.5, 62.7], "PBEsol": [22.9, 51.7, 65.8], "LDA": [29.5, 31.9, 42.6], "HSE06": [20.1, 41.3, 54.4]}, "mean_optical_permittivity": {"r²SCAN+rVV10": 5.02, "r²SCAN": 4.97, "PBEsol": 5.48, "LDA": 5.5, "HSE06": 4.63}, "Hill_bulk_and_shear_moduli_GPa": {"r²SCAN+rVV10": [174, 65]}, "gap_eV": {"r²SCAN+rVV10": 4.44, "r²SCAN": 4.42, "PBEsol": 3.92, "LDA": 3.97, "HSE06": 5.58}, "lattice_constants_A": {"r²SCAN+rVV10": [5.195, 5.095, 5.1], "r²SCAN": [5.232, 5.106, 5.115], "PBEsol": [5.173, 5.083, 5.087], "LDA": [5.076, 5.063, 5.056], "HSE06": [5.216, 5.09, 5.101]}, "share_of_Hf_and_Zr_with_eight_bonds_of_those_that_vacancies_allow": {"r²SCAN+rVV10": 0.84, "r²SCAN": 0.76, "PBEsol": 0.84, "LDA": 0.8, "HSE06": 0.69}, "what_explains_them_in_r²SCAN+rVV10": {"volume_per_cation_site_A3": 33.75, "density_g_per_cm3": 6.013, "by_element": {"La": {"coordination": 7.7, "bond_A": 2.444, "bader_charge_e": 2.16, "mean_born_charge_e": 4.24, "shift_against_O_pm_per_MV_per_cm": 1.94}, "Zr": {"coordination": 6.6, "bond_A": 2.149, "bader_charge_e": 2.69, "mean_born_charge_e": 5.4, "shift_against_O_pm_per_MV_per_cm": 2.21}, "Al": {"coordination": 4.0, "bond_A": 1.818, "bader_charge_e": 2.58, "mean_born_charge_e": 3.19, "shift_against_O_pm_per_MV_per_cm": 0.58}, "O": {"coordination": 3.2, "bond_A": 2.138, "bader_charge_e": -1.36, "mean_born_charge_e": -2.69}}, "largest_shear_stress_that_the_held_shape_leaves_GPa": 0.5, "anions'_mean_tetragonal_shift_along_a_b_c_A": [0.26, 0.06, 0.01], "vacancies'_and_guest_anions'_sites": [{"what": "anion vacancy", "bonded_sites": ["Zr", "Zr", "Zr", "Zr"], "nearest_dopant_A": 4.3}], "effective_polar_frequency_per_cm": 219, "ions'_part_of_the_permittivity_33": {"linear": 54.2, "between fields of ±1 MV/cm": 53.2}}}, "monoclinic (P2₁/c)": {"mean_static_permittivity": {"r²SCAN+rVV10": 20.3, "r²SCAN": 20.8, "PBEsol": 21.2, "LDA": 19.9, "HSE06": 20.1}, "static_permittivity's_principal_values": {"r²SCAN+rVV10": [17.1, 21.6, 22.4], "r²SCAN": [17.5, 21.9, 22.9], "PBEsol": [17.8, 22.3, 23.4], "LDA": [16.8, 21.0, 22.1], "HSE06": [17.3, 21.0, 21.9]}, "mean_optical_permittivity": {"r²SCAN+rVV10": 4.82, "r²SCAN": 4.79, "PBEsol": 5.23, "LDA": 5.23, "HSE06": 4.46}, "Hill_bulk_and_shear_moduli_GPa": {"r²SCAN+rVV10": [176, 85]}, "gap_eV": {"r²SCAN+rVV10": 3.8, "r²SCAN": 3.86, "PBEsol": 3.36, "LDA": 3.31, "HSE06": 4.99}, "lattice_constants_A": {"r²SCAN+rVV10": [5.317, 5.137, 5.209], "r²SCAN": [5.345, 5.157, 5.209], "PBEsol": [5.31, 5.133, 5.197], "LDA": [5.255, 5.09, 5.167], "HSE06": [5.334, 5.151, 5.187]}, "what_explains_them_in_r²SCAN+rVV10": {"angles_deg": [90.0, 90.0, 98.8], "volume_per_cation_site_A3": 35.16, "density_g_per_cm3": 5.772, "by_element": {"La": {"coordination": 5.9, "bond_A": 2.368, "bader_charge_e": 2.13, "mean_born_charge_e": 4.36, "shift_against_O_pm_per_MV_per_cm": 0.79}, "Zr": {"coordination": 6.6, "bond_A": 2.137, "bader_charge_e": 2.68, "mean_born_charge_e": 5.26, "shift_against_O_pm_per_MV_per_cm": 0.6}, "Al": {"coordination": 5.5, "bond_A": 1.963, "bader_charge_e": 2.6, "mean_born_charge_e": 3.52, "shift_against_O_pm_per_MV_per_cm": 1.07}, "O": {"coordination": 3.4, "bond_A": 2.135, "bader_charge_e": -1.35, "mean_born_charge_e": -2.63}}, "largest_shear_stress_that_the_held_shape_leaves_GPa": 1.2, "vacancies'_and_guest_anions'_sites": [{"what": "anion vacancy", "bonded_sites": ["La", "Zr", "Zr"], "nearest_dopant_A": 2.1}], "effective_polar_frequency_per_cm": 337, "ions'_part_of_the_permittivity_33": {"linear": 16.6, "between fields of ±1 MV/cm": 16.6}}}}, "changes": {"from": "ZrO2, stress-free", "the polar phase's mean static permittivity": {"r²SCAN+rVV10": 0.2, "r²SCAN": 0.3, "PBEsol": 0.1, "LDA": 0.3, "HSE06": 0.4, "methods_agree_on_the_sign": "too close to tell"}, "the polar phase's e33, in C/m²": {"r²SCAN+rVV10": -0.15, "r²SCAN": -0.05, "PBEsol": -0.11, "LDA": -0.25, "HSE06": -0.02, "methods_agree_on_the_sign": "yes"}, "the polar phase's d33 with its plane clamped, in pm/V": {"r²SCAN+rVV10": -1.03, "r²SCAN": -0.59, "PBEsol": -0.85, "LDA": -1.5, "HSE06": -0.42, "methods_agree_on_the_sign": "yes"}, "the tetragonal phase's mean static permittivity": {"r²SCAN+rVV10": -5.2, "r²SCAN": -13.3, "PBEsol": -4.7, "LDA": -5.5, "HSE06": -13.7, "methods_agree_on_the_sign": "yes"}, "the monoclinic phase's mean static permittivity": {"r²SCAN+rVV10": 0.5, "r²SCAN": 0.7, "PBEsol": 0.6, "LDA": 0.4, "HSE06": 0.9, "methods_agree_on_the_sign": "yes"}}, "r²SCAN+rVV10_structure_of_the_polar_phase": {"cell_A": [[10.539, 0.0, 0.0], [0.0, 10.094, 0.0], [0.0, 0.0, 10.199]], "fractional_positions": {"La": "0.9958 0.0119 0.9956", "Zr": "0.9819 0.9900 0.5029; 0.0094 0.7507 0.7518; 0.0127 0.7555 0.2486; 0.9784 0.4794 0.9950; 0.9826 0.4928 0.5078; 0.0139 0.2599 0.7454; 0.0104 0.2668 0.2736; 0.7647 0.9873 0.7453; 0.7627 0.9909 0.2481; 0.7376 0.7532 0.9981; 0.7321 0.7631 0.4962; 0.7657 0.4903 0.2546; 0.7305 0.2594 0.0021; 0.7298 0.2618 0.5096; 0.4844 0.9863 0.9991; 0.4813 0.9908 0.5026; 0.5187 0.7519 0.7491; 0.5153 0.7582 0.2496; 0.4912 0.4903 0.0006; 0.4839 0.4920 0.5024; 0.5203 0.2610 0.7532; 0.5164 0.2569 0.2542; 0.2638 0.9840 0.7549; 0.2633 0.9874 0.2544; 0.2333 0.7508 0.0002; 0.2320 0.7589 0.5010; 0.2661 0.4913 0.7487; 0.2657 0.4911 0.2485; 0.2522 0.2633 0.9915; 0.2370 0.2571 0.4981", "Al": "0.7667 0.5154 0.7167", "O": "0.8648 0.8500 0.8703; 0.8793 0.8489 0.6214; 0.8657 0.8582 0.3745; 0.8770 0.8423 0.1263; 0.9205 0.5703 0.8113; 0.8125 0.5921 0.5619; 0.9334 0.5865 0.3227; 0.8138 0.5795 0.0664; 0.8944 0.3087 0.8990; 0.8729 0.3662 0.6412; 0.8669 0.3545 0.3883; 0.8832 0.3520 0.1384; 0.9370 0.0767 0.7732; 0.8086 0.0850 0.5529; 0.9399 0.0846 0.2996; 0.8031 0.0895 0.0705; 0.6152 0.8880 0.8744; 0.6296 0.8964 0.6223; 0.6130 0.8960 0.3734; 0.6326 0.8914 0.1231; 0.6837 0.6488 0.8051; 0.5618 0.6651 0.5610; 0.6838 0.6618 0.3144; 0.5655 0.6603 0.0664; 0.6161 0.3851 0.8838; 0.6352 0.4072 0.6362; 0.6175 0.3947 0.3814; 0.6330 0.3932 0.1319; 0.6823 0.1541 0.8192; 0.5627 0.1643 0.5711; 0.6834 0.1620 0.3203; 0.5558 0.1570 0.0727; 0.3668 0.8515 0.8765; 0.3803 0.8553 0.6275; 0.3662 0.8536 0.3777; 0.3845 0.8561 0.1259; 0.4312 0.5893 0.8203; 0.3145 0.5896 0.5687; 0.4323 0.5867 0.3152; 0.3140 0.5809 0.0672; 0.3725 0.3571 0.8709; 0.3843 0.3544 0.6240; 0.3660 0.3557 0.3734; 0.3870 0.3545 0.1239; 0.4245 0.0946 0.8269; 0.3110 0.0894 0.5754; 0.4293 0.0902 0.3245; 0.2930 0.0854 0.0713; 0.1219 0.8780 0.8707; 0.1283 0.8948 0.6257; 0.1141 0.8927 0.3770; 0.1390 0.8782 0.1309; 0.1763 0.6516 0.8193; 0.0648 0.6595 0.5712; 0.1848 0.6583 0.3206; 0.0680 0.6418 0.0733; 0.1272 0.3941 0.8743; 0.1332 0.3907 0.6253; 0.1189 0.4021 0.3782; 0.1272 0.3524 0.1224; 0.1663 0.1463 0.8409; 0.0583 0.1703 0.5502; 0.1815 0.1597 0.3169"}}, "notes_on_the_results": {"doubts": ["In r²SCAN and HSE06 the tetragonal cell has distorted with the cell's own period, and only 69 to 76% of the Hf and Zr that could have eight bonds keep them. That can halve its permittivity."]}, "run_times": ["one phase's search with PET-MAD, and its r²SCAN+rVV10 relaxations in our DFT code, 6 runs (95 atoms): 732 to 2,299 s each on 8 vCPUs (AMD EPYC).", "r²SCAN+rVV10 relaxations and responses to fields and strains, for 3 phases, in our DFT code (95 atoms): 3,181 s on 16 vCPUs (AMD EPYC).", "the phases relaxed again in r²SCAN, in our DFT code, with steps from PET-MAD (95 atoms): 258 s on 8 vCPUs (AMD EPYC).", "r²SCAN relaxations and responses to fields and strains, for 3 phases, in our DFT code (95 atoms): 1,801 s on 16 vCPUs (AMD EPYC).", "the phases relaxed again in PBEsol, in our DFT code, with steps from PET-MAD (95 atoms): 153 s on 8 vCPUs (AMD EPYC).", "PBEsol relaxations and responses to fields and strains, for 3 phases, in our DFT code (95 atoms): 1,171 s on 16 vCPUs (AMD EPYC).", "the phases relaxed again in LDA, in our DFT code, with steps from PET-MAD (95 atoms): 209 s on 8 vCPUs (AMD EPYC).", "LDA relaxations and responses to fields and strains, for 3 phases, in our DFT code (95 atoms): 856 s on 16 vCPUs (AMD EPYC).", "HSE06 relaxations and responses to fields and strains, for 3 phases, in our DFT code (95 atoms): 341 s on one H200."]}